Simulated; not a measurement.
{"formula": "TbBr", "space_group": "R-3m", "property": "orbital make-up of the electronic states", "method": {"name": "r²SCAN+rVV10, with Löwdin's projections of the states", "program": "our DFT code", "known_error": "In our tests on 61 crystals, our DFT code and VASP agreed within 0.05 eV on a centre and 1 point on a share nine times in ten, but another choice of orbitals often changes a share by 10 to 60% of itself, and typically moves a centre by 0.1 eV, or by 0.3 for an early metal's d and 0.7 for a metal's p."}, "notes": ["Our DFT code projects the states on free atoms' orbitals, made orthogonal by Löwdin's method, and our own script averages over energy, so counts and shares are approximate.", "A shell's centre is the mean energy of the middle 80% of its filled states, over all its element's atoms, and its marks are the means around their 10% and 90% points. Its count includes its share of the bonds, so a formally empty shell has one too.", "Energies are from the valence-band top, and states are counted down to −17 eV. A shell may have gaps between its marks, so its centre is a mean and needn't be a level. Weight in a distant band can pull a mark far out, and the centre too.", "The shares of the highest filled and the lowest empty state are means over any states that are degenerate with them. Those within 0.3 eV can differ, since a flatter band nearby can outweigh that state.", "The rest of the states lies in shells that aren't named, such as most elements' outer s, or in no orbital, as between the atoms. Most metals' empty p shells aren't projected on, so their neighbours' counts and shares take in part of that weight.", "The d shell of Tb is wide enough to take in part of the neighbours' states, so its weight in the filled states can be too high.", "These states are calculated without spin–orbit coupling, which would split Br 4p.", "The remaining notes are on the crystal's structure and ground state.", "Tb is calculated as trivalent, with its 4f electrons held in the core, so their moment and levels are left out. Its PAW file is pslibrary's, regenerated with an added f projector that was set by agreement with VASP.", "r²SCAN+rVV10 can choose the wrong magnetic order, or give one to a crystal that really has none."], "structure": {"cell": {"a": 3.776, "c": 29.368}, "sites": [["Tb", "6c", 0, 0, 0.1196], ["Br", "6c", 0, 0, 0.3876]], "relaxed_in": "r²SCAN+rVV10", "starting_structure": "a calculated one from the Materials Project"}, "values": {"filled_shells": {"Tb 5d": {"electrons_per_atom": 2.0, "centre_eV": -1.92, "lower_mark_eV": null, "upper_mark_eV": -0.3}, "Br 4p": {"electrons_per_atom": 5.3, "centre_eV": -4.55, "lower_mark_eV": -5.6, "upper_mark_eV": -3.4}}, "shares_within_0.3_eV_of_the_valence_band_top_percent": {"Tb 5d": 80, "Br 4p": 9, "the rest": 12}, "shares_within_0.3_eV_of_the_conduction_band_bottom_percent": {"Tb 5d": 81, "Br 4p": 5, "the rest": 14}, "shares_of_the_highest_filled_state_percent": {"Tb 5d": 64, "Br 4p": 23, "the rest": 13}, "shares_of_the_lowest_empty_state_percent": {"Tb 5d": 71, "Br 4p": 8, "the rest": 20}}, "ground_state": {"method": "r²SCAN+rVV10", "program": "our DFT code", "energy_above_hull_meV_per_atom": 14, "magnetic_order_without_4f_moments": "antiferromagnetic"}, "notes_on_the_results": {"notes": ["Part of Tb 5d lies far down, among the s bands, which pull its lower mark down to −7.3 eV, so that isn't given as a value.", "The remaining notes are on the crystal's structure and ground state.", "An estimate puts this formula's other structure higher. It rests on a stored DFT result in our DFT code's r²SCAN, shifted by a fit to the scale of our DFT code's r²SCAN+rVV10. Only the shift depends on a structure that a learned potential relaxed.", "Each spin is spread over several atoms or lies between them. The spin density's absolute value adds up to 0.68 μB per formula unit, and the moments within atomic spheres, without their signs, to 0.14. The state that counts as parallel spins has a net moment of 0.84 μB per formula unit.", "Its lanthanide's own metal may have a lower magnetic order or stacking than we have counted, which could raise the energy above the hull slightly."]}, "run_times": {"this_property": ["Our DFT code, r²SCAN+rVV10 single point with density of states (8 atoms, 9×9×9 k-mesh, 17×17×17 k-mesh for the density of states, spin-polarised): 77 s on 16 vCPUs (Intel Xeon)."]}}